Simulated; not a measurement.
{"formula": "FeRhF6", "space_group": "R-3", "property": "effective masses", "method": {"name": "r²SCAN+U without spin–orbit coupling or phonons, as the bare bands' conductivity masses, averaged over each edge's carriers at 300 K", "program": "The DFT code and BoltzTraP2 26.3.1"}, "notes": ["A carrier's mass is the harmonic mean over directions.", "The distance to the next band is the least at one k-point, among the states within 0.1 eV of the edge.", "A density-of-states mass is that of one band with both spins which would hold as many carriers.", "The moments are held in their order, which a real crystal may have lost at 300 K. Another order, even of nearly the same energy, can halve or double a heavy mass.", "These masses can depend strongly on the U, and with the same U two codes differed by a quarter in one of our tests. Real carriers in such a crystal may hop as small polarons, which are left out.", "Coordinates of k are in the reciprocal axes of the conventional cell.", "The remaining notes are on the crystal's structure and ground state.", "In our tests on five chlorides and bromides, the gap in r²SCAN with a U was up to 1.5 eV too narrow. We have tested no fluoride, whose gap may be several eV too narrow.", "r²SCAN+U can choose the wrong magnetic order, or give one to a crystal that really has none."], "caution": "Some of these results are doubtful; see the notes after them.", "structure": {"cell": {"a": 4.967, "c": 13.601}, "sites": [["Fe", "3a", 0, 0, 0], ["Rh", "3b", 0, 0, 0.5], ["F", "18f", 0.0028, 0.3598, 0.7489]], "relaxed_in": "r²SCAN+U (U = 2.5 eV on Fe)", "starting_structure": "a calculated one from the Alexandria database"}, "values": {"electron_mass_mₑ": 1.8, "electron_masses_by_direction_mₑ": {"in the ab plane": 2.0, "along c": 1.6}, "electron_density_of_states_mass_mₑ": 5.0, "effective_density_of_conduction_states_at_300_K_per_cm3": 2.8e+20, "conduction_bottom_at": "Γ", "distance_to_the_next_conduction_band_of_its_spin_eV": 0.0, "distance_to_the_conduction_bottom_of_the_other_spin_eV": 0.98, "hole_mass_mₑ": 8.6, "hole_masses_by_direction_mₑ": {"in the ab plane": 11, "along c": 6.1}, "hole_density_of_states_mass_mₑ": 17, "effective_density_of_valence_states_at_300_K_per_cm3": 1.7e+21, "valence_top_at": "zone-boundary point k = (0, 0.5, 1)", "distance_to_the_next_valence_band_of_its_spin_eV": 0.0, "distance_to_the_valence_top_of_the_other_spin_eV": 0.01}, "ground_state": {"method": "r²SCAN+U", "program": "dft", "energy_above_hull_meV_per_atom": 22, "magnetic_order": "ferromagnetic"}, "notes_on_the_results": {"notes": ["Two bands of one spin meet at the conduction bottom.", "The gap of these bands, 1.51 eV, is well under HSE06's, 3.07, but HSE06 can overstate the gaps of such compounds, so either may be the nearer.", "A check of the slopes at some points suggests that the interpolation makes the holes about 8% too heavy."], "on_the_method": {"known_error": "We have no test on magnets or on bands as narrow as its holes', whose masses depend strongly on the functional and the U, and whose real carriers often hop as small polarons."}}, "run_times": {"this_property": ["r²SCAN+U single point with band energies, 5 runs (8 atoms, 8×8×8 k-mesh, spin-polarised): from 9 s (bands at 114 k-points) to 14 s (bands at 320 k-points) on 16 vCPUs (AMD EPYC), summing to 60 s.", "r²SCAN+U single point with band energies (8 atoms, 8×8×8 k-mesh, bands at 1 k-point, spin-polarised): 15 s on 4 vCPUs (AMD EPYC).", "BoltzTraP2, band interpolation and Boltzmann transport (8 atoms, 9 bands, 643 irreducible k-points): 15 s on 4 vCPUs (Intel Xeon).", "Together these used 18 vCPU-minutes."]}}